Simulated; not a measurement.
{"formula": "WSe2", "space_group": "P6_3/mmc", "property": "point defect", "of": {"defect": "interstitial Li"}, "method": {"name": "r²SCAN+rVV10 supercell at one k-point, searched from several starting structures in PBEsol, corrected for its size, and set against HSE06's band edges, with the energies of the states that are stable or nearly so from a larger supercell of 114 atoms", "program": "VASP 6.6.1, with our DFT code for the band edges and the permittivity, and pydefect 0.10.1 for the correction", "known_error": "This sort of defect wasn't checked systematically, but donors' levels deeper than 0.1 eV were 0.4 eV from measured ones on average, and anion vacancies' 0.6 eV; formation energies were 0.5 eV off for Schottky and Frenkel pairs, nearly all in halides, and a like calculation of neutral oxygen vacancies was 0.8 eV off; those tests had no larger supercell."}, "notes": ["Charges from +1 to −1 were calculated, in a supercell of 54 atoms whose images lie 9.9 Å apart. There, at one mean-value k-point, away from Γ, VASP relaxed eight defect structures with PBEsol, and then, with r²SCAN+rVV10, the best at each charge that the defect held. A relaxation stops, often at its first step in the second functional, once it is predicted to gain under 4 meV more in the first or 8 meV in the second, and that gain is counted. One that runs out of steps may have up to 50 meV left. The size correction (after Kumagai and Oba) uses a static permittivity of 6.4 to 14.6 by axis.", "Only its likeliest places were calculated, so a lower one may have been missed. Only the nearest neighbours are listed, so longer bonds may be left out.", "The remaining notes are on the crystal's structure and ground state.", "The gap in r²SCAN+rVV10 is typically 20 to 30% too narrow, by our tests."], "values": {"host_band_gap_eV": 1.5, "stable_charges": [1, 0], "transition_levels": [{"charges": "+1/0", "above_valence_band_eV": 1.45, "below_conduction_band_eV": 0.06, "kind": "shallow donor"}], "formation_energy_with_fermi_level_at_valence_band_top_eV": {"+1": 0.31, "0": 1.75}, "formation_energy_with_fermi_level_in_mid_gap_eV": 1.06, "growth_for_these_energies": {"favours_the_defect": "most", "chemical_potentials_from_elements_at_0_K_eV": {"Li": -1.67}, "in_equilibrium_with": ["elemental W", "solid Li₂Se from the Materials Project"]}}, "structure": {"cell": {"a": 3.3, "c": 13.149}, "sites": [["W", "2c", "1/3", "2/3", 0.25], ["Se", "4f", "1/3", "2/3", 0.6233]], "relaxed_in": "r²SCAN+rVV10", "starting_structure": "a measured one from the Crystallography Open Database"}, "ground_state": {"method": "r²SCAN+rVV10", "program": "our DFT code", "energy_above_hull_meV_per_atom": 0, "magnetic_order": "none"}, "notes_on_the_results": {"notes": ["Aligned by the mean electrostatic potential, HSE06's valence-band top lies 0.18 eV below r²SCAN+rVV10's, and its conduction-band bottom 0.20 eV above r²SCAN+rVV10's, whose gap is 1.12 eV with the supercell's settings. These values leave out spin–orbit coupling, which narrows the ground state's gap by 0.08 eV. Unless it is said below, a deep level stays put while those edges move, so its depth changes by that edge's shift.", "With r²SCAN+rVV10, VASP also relaxed the states that are stable or nearly so in a larger supercell, of 114 atoms whose images lie 14.4 Å apart, and corrected them likewise. That changed their energies by +0.05 eV at +1. The results include those changes, while the structures and any other state's energy are the first cell's. Counting from the valence-band top, the first cell alone gave (+1/0) shallow, about 0.056 eV from the conduction-band bottom by a hydrogen-like model.", "The level (+1/0) is shallow: no deeper state of its electron was found by a search that began in PBEsol, and a hydrogen-like model with a calculated band mass of 0.5 free-electron masses binds it by roughly 0.056 eV.", "At a charge of +1, it has 6 Se at 2.55 to 2.59 Å.", "From its element at 0 K, whatever else that would form, it costs 1.67 eV less.", "The functionals r²SCAN+rVV10, HSE06 and DD-RSH-CAM agree that this defect can turn positive (a donor level), and that it is stable at a charge of +1 and 0. A level counts here however deep it is, and needn't dope the crystal. The one level that can be compared is (+1/0): r²SCAN+rVV10, HSE06 and DD-RSH-CAM make it shallow by the same hydrogen-like model, and differ by 1% of the gap. These results aren't independent: each hybrid starts from r²SCAN+rVV10's structures and spins and tries no other charge, and r²SCAN+rVV10 takes HSE06's band edges.", "Across a series of dopants between the atoms in this crystal, r²SCAN+rVV10, HSE06 and DD-RSH-CAM mostly agree on the trend of the levels that all three give as values. Among 8 dopants, 18 pairs of those levels have the same charges and lie at least 5% of the gap apart in some functional, and all three put 17 of these pairs in the same order. That leaves out any level that one of them doesn't settle, on which they may agree less. On whether a dopant can turn positive, negative, both or neither anywhere in the gap, they agree for 10 of the 11 whose stable charges all three give."]}, "run_times": {"this_property": ["Our DFT code, r²SCAN single point, 2 runs (6 atoms): 4 s (363 k-points) and 6 s (98 k-points) on 4 vCPUs.", "Our DFT code, r²SCAN single point with band energies, 3 runs (6 atoms): from 4 s (98 k-points, bands at 27 k-points) to 15 s (243 k-points, bands at 4 k-points) on 4 vCPUs, summing to 28 s.", "Our DFT code, HSE06 single point with band energies (6 atoms, 128 k-points, bands at 3 k-points): 21 s on 16 vCPUs (AMD EPYC).", "Our DFT code, r²SCAN DFPT Γ-point phonons, permittivity and Born charges with their ground state (6 atoms, 128 k-points, further k-points of its own for the field's response): 44 s on 4 vCPUs (AMD EPYC 9R45).", "pydefect, finite-size charge corrections, 9 runs: 2 s each on 4 vCPUs, summing to 18 s.", "Its runs, timed or not, include those on the perfect crystal, and any on an element, but not those behind its hull of competing phases."]}}